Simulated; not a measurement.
{"formula": "La3ScS6", "space_group": "R-3", "property": "spin–orbit splittings at the band edges", "method": {"name": "r²SCAN with spin–orbit coupling", "program": "dft", "known_error": "In our tests on 11 semiconductors with no atom heavier than tellurium, r²SCAN's split-off energies were typically 5% under the measured ones (in Carrier and Wei, arXiv:cond-mat/0403409), while its gaps are usually too narrow, and its spin splittings have had only one test against measurement (Sakano et al., arXiv:1205.3005)."}, "notes": ["The bands, and so the gap, were made self-consistent with spin–orbit coupling, with no atom moved.", "The crystal has an inversion, which with time reversal keeps every level twofold, so no band's spins are split.", "Coordinates of k are in the reciprocal axes of the conventional cell.", "The remaining notes are on the crystal's structure and ground state.", "The gap in r²SCAN+rVV10 is typically 20 to 30% too narrow, by our tests."], "caution": "The crystal's structure or ground state is in some doubt; see the notes after the results.", "structure": {"cell": {"a": 11.841, "c": 13.521}, "sites": [["La", "18f", 0.0484, 0.2715, 0.1965], ["Sc", "3a", 0, 0, 0], ["Sc", "3b", 0, 0, 0.5], ["S", "18f", 0.0263, 0.1996, 0.3994], ["S", "18f", 0.0309, 0.1892, 0.8886]], "relaxed_in": "r²SCAN+rVV10", "starting_structure": "a calculated one from the Alexandria database"}, "values": {"r²SCAN_gap_without_the_coupling_eV": 2.84, "r²SCAN_gap_with_the_coupling_eV": 2.82, "valence_top_at": "Γ", "conduction_bottom_at": "zone-boundary point k = (0.5, 0, 0.5)", "valence_spin_splitting_meV": 0, "valence_spin_splitting_coefficient_α_eV_Å": 0, "conduction_spin_splitting_meV": 0, "conduction_spin_splitting_coefficient_α_eV_Å": 0}, "ground_state": {"method": "r²SCAN+rVV10", "program": "dft", "energy_above_hull_meV_per_atom": 77, "magnetic_order": "none"}, "notes_on_the_results": {"notes": ["Without the coupling, neither edge is a threefold level that lies clear of the other bands, so no split-off energy is given.", "The remaining notes are on the crystal's structure and ground state.", "The crystal lies 77 meV per atom above another structure of this formula, one built by analogy with a form of Gd₃ScS₆, in space group Pnnm."]}, "run_times": {"this_property": ["r²SCAN single point (20 atoms, 3×3×3 k-mesh): 11 s on 4 vCPUs (AMD EPYC).", "r²SCAN single point (20 atoms, 81 k-points): 11 s on 16 vCPUs (AMD EPYC).", "r²SCAN single point with band energies, 3 runs (20 atoms, 3×3×3 k-mesh): from 13 s (bands at 35 k-points) to 14 s (bands at 38 k-points) on 16 vCPUs (AMD EPYC), summing to 41 s.", "r²SCAN+SOC single point with band energies (20 atoms, 3×3×3 k-mesh, with a search for the band edges over many further k-points): 21 s on 16 vCPUs (AMD EPYC).", "Together these used 20 vCPU-minutes."]}}